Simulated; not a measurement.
{"formula": "La2Ti2O7", "space_group": "Cmc2_1", "property": "piezoelectric response", "method": {"name": "r²SCAN, from the Berry phases and stresses of strained cells, the Born charges and the vibrations at Γ, at 0 K", "program": "dft", "known_error": "In our tests of r²SCAN on three crystals like wurtzite, d₃₃ was 2 to 20% from the measured one, and a soft crystal's coefficients, or those whose electrons' and atoms' parts largely cancel, can be much further off."}, "notes": ["The coefficients are the independent ones of one domain, in Voigt's notation, with x along a and y in the plane of a and b. e is for a held strain, and d for a free crystal.", "The remaining notes are on the crystal's structure and ground state.", "A real form can lie above another if it is made at high pressure or temperature. DFT can also misrank two forms, as r²SCAN puts rutile above anatase, and hcp Co above bcc.", "In a wide-gap oxide of Ti, V, Nb, Ta, Mo or W, the gap in r²SCAN is typically 0 to 15% below the measured edge of absorption, by our tests."], "caution": "The crystal's structure or ground state is in some doubt; see the notes after the results.", "structure": {"cell": {"a": 3.907, "b": 25.594, "c": 5.584}, "sites": [["La", "4a", 0, 0.0524, 0], ["La", "4a", 0, 0.2021, 0.4176], ["Ti", "4a", 0, 0.337, 0.4587], ["Ti", "4a", 0, 0.4391, 0.9979], ["O", "4a", 0, 0.0497, 0.5283], ["O", "4a", 0, 0.1535, 1.0007], ["O", "4a", 0, 0.2805, 0.6738], ["O", "4a", 0, 0.2977, 0.194], ["O", "4a", 0, 0.3829, 0.8102], ["O", "4a", 0, 0.4077, 0.3177], ["O", "4a", 0, 0.4889, 0.7384]], "relaxed_in": "r²SCAN", "starting_structure": "a calculated one from the Materials Project"}, "values": {"largest_longitudinal_e_C_per_m2": 5.29, "largest_longitudinal_d_pC_per_N": 43.8, "largest_shear_d_pC_per_N": 47.4, "size_of_hydrostatic_d_pC_per_N": 24.5, "largest_longitudinal_g_mV_m_per_N": 69.6, "largest_thickness_coupling_k2_percent": 26.6, "largest_shear_thickness_coupling_k2_percent": 17.0, "largest_clamped_film_e31f_C_per_m2": 4.03, "largest_harvesting_figure_GPa": 29.7, "e_C_per_m2": {"e15": -1.51, "e24": 0.64, "e31": -0.24, "e32": -0.99, "e33": -5.29}, "d_pC_per_N": {"d15": -12.6, "d24": 13.7, "d31": 20.6, "d32": -1.4, "d33": -43.8}, "elastic_constants_GPa": {"C11": 324, "C12": 95.8, "C13": 155, "C22": 218, "C23": 60.9, "C33": 192, "C44": 46.6, "C55": 121, "C66": 75.4}}, "ground_state": {"method": "r²SCAN", "program": "dft", "energy_above_hull_meV_per_atom": 6, "magnetic_order": "none"}, "notes_on_the_results": {"notes": ["The longitudinal e is largest in size along c, at −5.29 C/m². Of that, −0.07 comes from the electrons with the atoms held, and −5.22 from the atoms' shifts.", "A plate's most nearly longitudinal thickness vibration has a coupling k² of up to 26.6%, with the plate's normal along c. Along it, the static permittivity with the cell held is 45.3, and the stiffness against stretching is 192 GPa. A shear thickness vibration's k² is up to 17.0%, with the normal along (x, y, z) = (0.57, 0.00, 0.82).", "In a film that its substrate holds in the plane, the transverse coefficient e₃₁,f, which is the charge on its faces for a stretch in the plane, is up to 4.03 C/m² in size, with the film's normal along c. The harvesting figure e₃₁,f²/ε is up to 29.7 GPa, with the normal along c, where the film's relative permittivity is 61.8.", "In size, the largest longitudinal d is 43.8 pC/N, along c. The largest voltage coefficient g of a plate with electrodes on its faces, which is d over the free crystal's permittivity, both along its normal, is 69.6 mV m/N, along c. The largest shear coefficient of any cut is 47.4 pC/N in size, with the field along (x, y, z) = (0.61, 0.00, 0.79), and the shear in a plane that contains the field. The hydrostatic coefficient, which is the polarisation that an equal pressure on all sides gives, is 24.5 pC/N in size. For a field along the polar axis, in whichever sense gives the larger result, the least of the three principal strain coefficients is −20.6 pC/N.", "The remaining notes are on the crystal's structure and ground state.", "The crystal lies 6 meV per atom above another structure of this formula, a measured one (COD 1001022) in space group P2_1."]}, "run_times": {"this_property": ["r²SCAN DFPT Γ-point phonons, permittivity and Born charges with their ground state (22 atoms, 40 k-points, 120-point k-mesh for the field's response in a reduced basis): 14 min on 16 vCPUs (AMD EPYC).", "r²SCAN single point with Berry-phase polarisation, 7 runs (22 atoms, 245 k-points): 56 s to 3.1 min each on 16 vCPUs, summing to 12 min.", "Together these used 6.9 vCPU-hours."]}}